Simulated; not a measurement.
{"formula": "Mg3Nb6O11", "space_group": "P-3m1", "property": "doping limits", "method": {"name": "r²SCAN supercells of the charged native defects, at one k-point, relaxed in VASP, given their energies by single points in our DFT code, corrected for their size, and set against HSE06's band edges", "program": "VASP 6.6.1 for the supercells' structures, with our DFT code for their energies, our DFT code for the band edges and the permittivity, and pydefect 0.10.1 for the correction", "known_error": "Where two crystals' limits differed by 0.75 eV or more, the one with the lower value had reached the higher measured carrier density in 26 of 26 p-type pairs, mostly against three oxides, and 36 of 47 n-type ones, and in wide gaps the limits can be too hopeful by 0.7 eV or more. Those tests had VASP's energies for the supercells, and not our DFT code's. The cells weren't relaxed again in our DFT code, which would usually change the energies only slightly."}, "notes": ["The limits are from vacancies of Mg, Nb and O; interstitial Mg, Nb and O; the antisites Mg on Nb, Mg on O, Nb on Mg, Nb on O, O on Mg and O on Nb. Net charges are in brackets, with any spin. The elements' usual charges are no guide here, so each is taken with its electrons paired at growing charges of both signs, up to one that is too great for it, and beyond 4 only as far as its ions' full charges lead. One that involves only Mg keeps its usual charge, though. Unpaired electrons are tried where one of those states has a level for them. A listed state needn't be the defect's stable one anywhere in the gap, and at a high charge may include carriers that the host traps beside it. A defect that rebuilds its bonds in a way that wasn't calculated may cost less, which would make a limit too hopeful. The supercell has 60 atoms, and its images lie 9.6 Å apart. There, at one mean-value k-point, away from Γ, VASP relaxed 173 defect structures with PBEsol, and then, with r²SCAN, each defect's best at each charge that it held. A relaxation stops, often at its first step in the second functional, once it is predicted to gain under 4 meV more in the first or 8 meV in the second, and that gain is counted. One that runs out of steps may have up to 50 meV left. The size correction (after Kumagai and Oba) uses a static permittivity of 10.3 to 14.3 by axis.", "A limit is the Fermi level at which the first of these native defects costs nothing, and says nothing of whether a dopant dissolves or is shallow."], "structure": {"cell": {"a": 6.049, "c": 7.467}, "sites": [["Mg", "1a", 0, 0, 0], ["Mg", "2d", "1/3", "2/3", 0.0765], ["Nb", "6i", 0.1544, 0.8456, 0.653], ["O", "2d", "1/3", "2/3", 0.8123], ["O", "3f", 0.5, 0, 0.5], ["O", "6i", 0.1559, 0.8441, 0.1733]], "relaxed_in": "r²SCAN", "starting_structure": "a measured one from the Crystallography Open Database"}, "values": {"host_band_gap_eV": 1.23, "p_type_limit_above_valence_band_eV": -0.28, "n_type_limit_below_conduction_band_eV": -0.41, "growth_for_these_limits": "the best for each doping"}, "ground_state": {"method": "r²SCAN", "program": "our DFT code", "energy_above_hull_meV_per_atom": 0, "magnetic_order": "none"}, "notes_on_the_results": {"notes": ["Aligned by the mean electrostatic potential, HSE06's valence-band top lies 0.40 eV below r²SCAN's, and its conduction-band bottom 0.34 eV above r²SCAN's, whose gap is 0.50 eV with the supercell's settings. The chemical potentials are bounded by the crystal's competing phases, calculated in our DFT code with r²SCAN at 0 K, and by O₂ at 1000 K and 1 bar, with free energies from CODATA and the NIST-JANAF tables. Any lower form of its own formula is ignored.", "The formation energies and limits are from single points in our DFT code with r²SCAN, at the same k-point, on the structures that VASP relaxed in that functional. The elements' energies are our DFT code's too, as the chemical potentials are. The structures, the spins and the orbitals that decide which states count are VASP's. So are r²SCAN's own gap and band edges above.", "p-type limit: −0.28 eV, counted from the valence-band top into the gap, and so inside the band. Only with the Fermi level there would Nb on Mg (3+) cost nothing. By HSE06's edges that is too near the edge to tell whether p-type doping is hindered. This is in the growth that favours p-type doping most, with chemical potentials, counted from the elements at 0 K, of −1.86 eV for Mg, −0.53 eV for Nb and −4.08 eV for O, in equilibrium with solid MgO from the Materials Project and solid MgNb₂O₄ from our own calculations. The limit depends on how stable solid MgNb₂O₄ really is, for which only a predicted structure was used.", "In that growth, with the Fermi level at the valence-band top, the formation energies, in the order in which the donors would pin it, are 0.85 eV for Nb on Mg (3+), 2.81 eV for interstitial Nb (4+, spin 1/2), 0.79 eV for Nb on Mg (+), 2.53 eV for Mg on Nb (3+), 1.89 eV for Mg on Nb (2+, spin 1/2), 4.79 eV for Nb on O (5+), 4.21 eV for Nb on O (4+, spin 1/2), 2.15 eV for Mg on O (2+), 1.48 eV for Mg on Nb (+), 5.13 eV for Nb on O (3+), 2.29 eV for O on Nb (+), 2.64 eV for the Nb vacancy (+) and 4.05 eV for Nb on O (+). The energy of interstitial Nb (+) isn't given, since its structure may not be the lowest. The energy of interstitial O (2+) isn't given, since its structure may not be the lowest. The energy of interstitial Nb (3+) isn't given, since its structure may not be the lowest. The energy of interstitial Mg (2+) isn't given, since its structure may not be the lowest. The energy of interstitial Nb (5+) isn't given, since its structure may not be the lowest. Where a defect costs more at a greater charge, by these energies it never takes that charge with the Fermi level in the gap. Nb on Mg (3+) has 4 O at 1.85 to 1.92 Å, where Mg had 4 O at 1.99 Å.", "n-type limit: −0.41 eV, counted from the conduction-band bottom into the gap, and so inside the band. Only with the Fermi level there would the Mg vacancy (2−) cost nothing. This is in the growth that favours n-type doping most, with chemical potentials, counted from the elements at 0 K, of −1.46 eV for Mg, 0.00 eV for Nb and −4.48 eV for O, in equilibrium with elemental Nb and solid MgO from the Materials Project.", "In that growth, with the Fermi level at the conduction-band bottom, the formation energies, in the order in which the acceptors would pin it, are 0.82 eV for the Mg vacancy (2−), 0.84 eV for Nb on Mg (−, spin 1), 3.57 eV for Nb on O (3−), 2.44 eV for the O vacancy (2−), 3.18 eV for Nb on O (2−, spin 1/2), 1.66 eV for the Mg vacancy (−, spin 1/2), 1.88 eV for the O vacancy (−, spin 1/2), 2.03 eV for Mg on Nb (−), 4.86 eV for O on Mg (2−), 3.09 eV for Nb on O (−), 3.15 eV for O on Nb (−), 3.55 eV for the Nb vacancy (−) and 5.60 eV for O on Mg (−, spin 1/2). The energy of interstitial Nb (−) isn't given, since its structure may not be the lowest. The energy of interstitial O (2−) isn't given, since its structure may not be the lowest. Where a defect costs more at a greater charge, by these energies it never takes that charge with the Fermi level in the gap. Around the Mg vacancy (2−), its 6 nearest O (at first 2.08 Å away) move about 0.15 Å outwards.", "The Nb vacancy (3+), the Nb vacancy (2+), the O vacancy (2+), the O vacancy (+), interstitial O (4+), Mg on O (4+), Mg on O (3+), Nb on O (7+), Nb on O (6+), O on Mg (2+), O on Mg (+), O on Nb (3+) and O on Nb (2+) are left out, since each doesn't hold that charge here, and takes electrons from the valence band or from distant atoms. The Nb vacancy (3−), the Nb vacancy (2−), the O vacancy (4−), the O vacancy (3−), interstitial Nb (3−), interstitial Nb (2−), interstitial O (4−), interstitial O (3−), Mg on Nb (3−), Mg on Nb (2−), Mg on O (2−), Mg on O (−), Nb on Mg (3−), Nb on Mg (2−), O on Mg (4−), O on Mg (3−), O on Nb (3−) and O on Nb (2−) are left out, since each doesn't hold that charge here, and gives electrons to the conduction band or to distant atoms. Whether a defect holds a charge was tested only in PBEsol or r²SCAN, so a state that is left out might be held with the Fermi level between r²SCAN's band edge and HSE06's. Both limits lie beyond r²SCAN's own band edges, so such a state could pin the Fermi level sooner. A hole or an electron in a wide orbital that is made of a band's own states is taken to move with that band's edge from r²SCAN to HSE06. The formation energies above include that change, which is 0.79 eV for interstitial Nb (+), 0.79 eV for Mg on Nb (3+), 0.40 eV for Mg on Nb (2+, spin 1/2), 0.68 eV for Nb on O (3+), 0.40 eV for the Mg vacancy (−, spin 1/2), 0.68 eV for the O vacancy (2−) and 0.40 eV for O on Mg (−, spin 1/2).", "The remaining notes are on the crystal's structure and ground state.", "At its size, the gap in r²SCAN is typically 20 to 40% too narrow, by our tests, and can be under half the real one."]}, "run_times": {"this_property": ["Our DFT code, r²SCAN single point, 35 runs: from 5 s (20 atoms, 36 k-points) to 1.7 min (60 atoms, 1 k-point, spin-polarised, charged cell) on 4 vCPUs (Intel Xeon), summing to 18 min.", "Our DFT code, HSE06 single point with band energies (20 atoms, 100 k-points, bands at 2 k-points): 1.9 min on 16 vCPUs (AMD EPYC).", "Our DFT code, r²SCAN single point with band energies (20 atoms, 100 k-points, bands at 4 k-points): 6 s on 4 vCPUs (AMD EPYC).", "Our DFT code, r²SCAN DFPT Γ-point phonons, permittivity and Born charges with their ground state (20 atoms, 5×5×5 k-mesh, 5×5×5 k-mesh for the density and further k-points of its own for the field's response): 3.2 min on 4 vCPUs (Intel Xeon Platinum 8488C).", "pydefect, finite-size charge corrections, 211 runs: 2 to 3 s each on 4 vCPUs, summing to 7.3 min.", "Its runs, timed or not, include those on the perfect crystal, and any on an element, but not those behind its hull of competing phases."]}}